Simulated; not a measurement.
{"formula": "Cu2AgAu", "space_group": "Fm-3m", "property": "relaxed structure and formation energy", "method": {"name": "r²SCAN", "program": "dft", "known_error": "On alloys and other crystals with few anions or none in our tests, it missed measured formation enthalpies by 0.05 eV per atom and volumes by 1.5% on average. Its competing phases and elements may have used any of our builds. Put on one zero, their energies agreed within 0.13 meV per atom in nine of ten, but about one magnetic run in fifty ended in another state."}, "notes": ["A learned potential took the relaxation's first steps, and DFT finished it. No distortion of lower symmetry was looked for, except any that an order of spins or orbitals brings, so the crystal may be unstable against one.", "The values with spin–orbit coupling rest on a further run, with no atom moved. All the others leave it out.", "The hull is built from a list of measured and predicted phases of these elements, in the same method. Most of those were relaxed by a learned potential and then loosely by DFT, which in a few left the potential's cell as it was.", "In our tests the cohesive energies of 22 transition metals missed by 0.4 eV per atom on average, and a compound carries its elements' errors in proportion.", "The states at the Fermi level are averaged over about 0.1 eV.", "The formation energy is relative to fcc Cu, fcc Ag and fcc Au.", "Our list of phases has no other structure of this formula, so none was compared."], "values": {"formation_energy_eV_per_atom": 0.015, "energy_above_hull_meV_per_atom": 63, "cohesive_energy_eV_per_atom": 3.5, "band_gap_eV": 0.0, "states_at_fermi_level_per_eV_per_atom": 0.28, "unenhanced_sommerfeld_coefficient_mJ_per_K2_per_mol_of_atoms": 0.65, "density_g_per_cm3": 12.43, "volume_Å3_per_atom": 14.42, "magnetic_order": "none", "formation_energy_with_spin_orbit_eV_per_atom": 0.008, "band_gap_with_spin_orbit_eV": 0.0, "states_at_fermi_level_with_spin_orbit_per_eV_per_atom": 0.28, "dimensions_of_bonding": 3, "is_polar": false, "nearest_neighbours_Å": {"Cu–Ag": 2.66, "Cu–Au": 2.66}, "neighbours": {"Cu": "4 Au at 2.66 Å, 4 Ag at 2.66 Å and 6 Cu at 3.07 Å", "Ag": "8 Cu at 2.66 Å and 6 Au at 3.07 Å", "Au": "8 Cu at 2.66 Å and 6 Ag at 3.07 Å"}, "lowest_mixture_of_other_formulas": [{"formula": "Cu3Au", "space_group": "Pm-3m", "share_of_atoms": 0.667, "formation_energy_eV_per_atom": -0.041, "structure_is_from": "the Materials Project"}, {"formula": "Ag3Au", "space_group": "Pm-3m", "share_of_atoms": 0.333, "formation_energy_eV_per_atom": -0.059, "structure_is_from": "the Materials Project"}], "energy_above_that_mixture_meV_per_atom": 63}, "structure": {"cell": {"a": 6.134}, "sites": [["Cu", "8c", 0.25, 0.25, 0.25], ["Ag", "4a", 0, 0, 0], ["Au", "4b", 0.5, 0.5, 0.5]], "relaxed_in": "r²SCAN", "before_relaxation": {"source": "a calculated one from the Alexandria database", "space_group": "Fm-3m", "cell": {"a": 6.218}, "sites": [["Cu", "8c", 0.25, 0.25, 0.25], ["Ag", "4a", 0, 0, 0], ["Au", "4b", 0.5, 0.5, 0.5]]}}, "notes_on_the_results": {"notes": ["No lower state came from starting with parallel spins."]}, "run_times": {"relaxation_and_ground_state": ["The learned potential PET-MAD, first guess at the structure, which DFT may not use (4 atoms): 12 s on 4 vCPUs (Intel Xeon).", "r²SCAN single point, 4 runs (4 atoms): from 3 s (8×8×8 k-mesh, light settings) to 6 s (8×8×8 k-mesh, spin-polarised, light settings) on 4 vCPUs (Intel Xeon), summing to 20 s.", "r²SCAN relaxation, 2 runs (4 atoms): 10 s (9×9×9 k-mesh, 4 steps) and 10 s (15×15×15 k-mesh, 5 steps) on 4 vCPUs (Intel Xeon).", "r²SCAN single point with band energies (4 atoms, 9×9×9 k-mesh, bands at 132 k-points): 5 s on 4 vCPUs (Intel Xeon).", "r²SCAN single point with density of states (4 atoms, 13×13×13 k-mesh): 18 s on 4 vCPUs (Intel Xeon).", "r²SCAN+SOC single point with density of states (4 atoms, 13×13×13 k-mesh): 7 s on 16 vCPUs (Intel Xeon).", "Together these used 6.9 vCPU-minutes."]}}